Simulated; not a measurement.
{"step": "MoCl5* + B* → MoCl4* + BCl*", "face": "Mo(111)", "about": "Part of a network of reactions for the thermal atomic layer deposition of Mo on itself. The slab was cut from the crystal at rev-vdW-DF2's lattice (a = 3.149 Å), and is 9.7 Å thick, with its lowest 50% of atoms held. In rev-vdW-DF2 its surface energy is 8% above that of the lowest face that was tried, (110). In rev-vdW-DF2's tests of this slab with Cl, CO and an adatom, a finer k-mesh than the energies' moved an energy of adsorption by up to 0.03 eV (1.5%), a wider cell (where the site was the same) by 0.010 eV (0.6%), and more held layers by 0.06 eV (3.7%), where the percentages are of those energies' mean size.", "method": "Plane-wave PAW DFT in our DFT code. rev-vdW-DF2 made the structures and vibrations, from starts that learned potentials proposed, and r²SCAN+rVV10, optB88-vdW and RPBE are single points on those structures. optB88-vdW is close kin to rev-vdW-DF2, so their agreement shows little, and RPBE has no dispersion, so it binds large fragments too weakly. A star marks what is adsorbed. Each fragment is alone in its cell on a clean face, where a film that grows is crowded and rough. Energies are electronic, with no zero-point energy unless they say so. The slab is Mo84, with its lowest 42 atoms held, in a cell of 1.20 nm² by 27.5 Å, with a dipole correction. Its k-mesh is 2×2 shifted for structures and 3×3 shifted for energies, which are extrapolated from a Gaussian smearing of 0.2 eV. Each energy had a search for lower electronic states. rev-vdW-DF2's also tested for a magnet, and the other methods have spin only where it found one. Reactants and products are each at their lowest found, and apart, from runs that aren't among those timed here. For a metal complex that any cycle doses, a whole silane, H2, O2, O3 and N2O, that is only among the forms in which it lands from the gas.", "search": "The learned potential PET-MAD began 36 scans and 80 guesses with the bonds half made, and refined the lowest.", "known_errors": ["Against 9 binding energies of H, O and small molecules on Ru, Rh and Ir, derived from measurements, the mean absolute error was 0.33 eV (29% of the mean size) in rev-vdW-DF2, 0.49 (43%) in r²SCAN+rVV10, 0.33 (29%) in optB88-vdW and 0.29 (25%) in RPBE. In rev-vdW-DF2, all of them were too strong. RPBE's error is mostly that of NH₃ and two alkanes, which it binds too weakly or not at all. In rev-vdW-DF2, 7 differences between them of over 0.2 eV (0.61 on average) were 25% off, and 100% had the right sign. So rev-vdW-DF2 missed our pass mark (0.2 eV and 25%, with differences under 50% off and 85% right in sign). Trends between faces are barely tested. No measured case had a halogen, a precursor or a large ligand, or was on Mo or a compound.", "In all 26 whole reactions that were checked against tabulated enthalpies (of metal halides, carbonyls and RuO₄), all four methods put the way from the gaseous precursor to the film too far uphill, by a mean 1.6 to 1.9 eV a molecule (47% to 57% of the mean size). Their spread doesn't show this error, and how it's shared among the steps is unknown.", "A random 162 steps were searched again on PET-MAD alone, about three times as hard and from another seed. In rev-vdW-DF2 its top was over 0.1 eV lower (about 14% of a typical barrier) in 24, and that much higher in 11. Only 10 of the lower ones were converged saddles that lead to the products, and those were at most 0.5 eV lower.", "As a test of the program alone, VASP made r²SCAN+rVV10 single points on the same structures for 1099 steps of smaller fragments without spin. Its barriers differed from our DFT code's by a mean 0.004 eV (0.6% of their mean size), and by at most 0.03."], "outcome": "Its barrier is unknown, which doesn't show that the step is slow. The search with the potential found no path from these reactants to these products.", "reaction_energy_eV": {"rev-vdW-DF2": 0.13, "r²SCAN+rVV10": 0.24, "optB88-vdW": 0.03, "RPBE": 0.03, "range": "0.21 eV, 195% of their mean size (0.21 eV without RPBE)", "signs": "too near zero to tell"}, "run_times": ["a search for a fragment's poses with the learned potential PET-MAD (90 atoms): 854 s on 16 vCPUs (Intel Xeon).", "a search for a step's saddles with the learned potential PET-MAD (91 atoms): 3,524 s on 16 vCPUs (Intel Xeon)."]}